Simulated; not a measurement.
{"formula": "MnWO4", "space_group": "P2/c", "property": "the elastic constants, and the bulk, shear and Young's moduli, in HSE06", "method": {"name": "small strains in HSE06, starting from the crystal as relaxed in HSE06", "program": "dft", "run_in": "HSE06", "as_run": ["The DFT code strained the relaxed crystal in HSE06. Its stresses aren't corrected for its coarse k-mesh, since we make no such correction for a magnetic insulator."], "in_general": "The crystal is relaxed in HSE06, with D3 dispersion if its ground state is in HSE06+D3 or has layers, chains or molecules, and strained slightly along each independent direction, in its magnetic order. Each cell's atoms are relaxed on a coarse k-mesh, and r²SCAN's change of stress on a fine one corrects for that, except in magnetic, correlated or nearly gapless insulators. The moduli are Hill's means at 0 K. The DFT code relaxes the crystal and each strained cell's atoms, and gives the stresses. Our own scripts combine them and fit the constants."}, "notes": ["The DFT code strained the relaxed crystal in HSE06. Its stresses aren't corrected for its coarse k-mesh, since we make no such correction for a magnetic insulator."], "values": {"bulk_modulus_in_HSE06_in_GPa": 134, "shear_modulus_in_HSE06_in_GPa": 50, "Young's_modulus_in_HSE06_in_GPa": 132}, "structure": {"cell": {"a": 4.825, "b": 5.789, "c": 4.981, "beta": 91.14}, "sites": [["Mn", "2e", 0, 0.1846, 0.25], ["W", "2f", 0.5, 0.6793, 0.25], ["O", "4g", 0.2496, 0.129, 0.6056], ["O", "4g", 0.291, 0.3971, 0.0572]], "relaxed_in": "HSE06", "starting_structure": "a measured one from the Crystallography Open Database"}, "notes_on_the_results": {"notes": ["Elastic constants in GPa (atoms relaxed under strains of about 1%, x along a and y in the plane of a and b): C₁₁ = 206, C₁₂ = 88.5, C₁₃ = 107, C₂₂ = 174, C₂₃ = 94.7, C₃₃ = 269, C₄₄ = 61.3, C₅₅ = 68.6, C₆₆ = 24.8, C₁₅ = 8.7, C₂₅ = −4.5, C₃₅ = 15.5, C₄₆ = −12.1.", "A polycrystal, by Hill's mean: bulk modulus 134 GPa, shear modulus 49.5 GPa, Young's modulus 132 GPa, Poisson's ratio 0.34."]}, "run_times": {"this_calculation": ["HSE06 relaxation in a fixed cell for the elastic constants, 9 runs (24 atoms, 24 k-points, spin-polarised): from 7.0 min (3 steps) to 21 min (9 steps) on 16 vCPUs, summing to 2.5 h."]}}